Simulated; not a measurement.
{"formula": "TaRhPd", "space_group": "Cmcm", "property": "Bader charges", "method": {"name": "r²SCAN, with Bader's analysis of the density", "program": "our DFT code", "known_error": "In our tests on over 100 crystals, our DFT code's and VASP's mean charges of an element differed by 0.01 e in the median, and by about 0.3 e at most, in perchlorates, where our DFT code's match a calculation with all the electrons."}, "notes": ["A Bader charge is not an oxidation state: in a salt it's usually smaller, and in an alloy it also counts how the atoms share the space.", "Our own script averages the atoms' charges, and gives any maximum of the density on a bond between two like atoms of a non-metal or metalloid to those atoms.", "Electrons between the atoms, as in an electride, count as an atom's unless the density has a maximum there.", "The values leave out spin–orbit coupling."], "structure": {"cell": {"a": 3.203, "b": 13.462, "c": 4.282}, "sites": [["Ta", "4c", 0, 0.0987, 0.25], ["Rh", "4c", 0, 0.4351, 0.25], ["Pd", "4c", 0, 0.7617, 0.25]], "relaxed_in": "r²SCAN", "starting_structure": "a calculated one from the Alexandria database"}, "values": {"mean_charges_e": {"Ta": 1.51, "Rh": -0.98, "Pd": -0.53}, "mean_basin_volumes_Å3": {"Ta": 12.9, "Rh": 17.2, "Pd": 16.1}}, "ground_state": {"method": "r²SCAN", "program": "our DFT code", "energy_above_hull_meV_per_atom": 9, "magnetic_order": "none"}, "run_times": {"this_property": ["Our DFT code, r²SCAN single point with Bader charges (6 atoms, 960 k-points): 19 s on 4 vCPUs (AMD EPYC)."]}}